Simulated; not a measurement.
{"formula": "Ga3AlP4", "space_group": "P-43m", "property": "band gap's change with temperature", "method": {"name": "the non-adiabatic theory of Allen, Heine and Cardona, with r²SCAN's electrons and harmonic phonons from displaced atoms in a supercell, and a learned potential's thermal expansion", "program": "VASP 6.6.1, with our DFT code for the Born charges, the electronic permittivity and the expansion's effect on the gap; UPET 0.3.1 for the learned potentials; phonopy 4.13.0 to test the phonons; and our own scripts for the force constants, the longest polar waves, Fröhlich's estimate and the expansion", "known_error": "In our tests on tetrahedral group IV, III–V and II–VI semiconductors, 12 slopes near 300 K were typically 12% off measurement, mostly too gentle, and 15 zero-point shifts 40% off (most against the values in Miglio et al., arXiv:2011.12765), mostly too large in size, but other crystals may err far more: in LiH the method missed nearly all of the gap's measured fall from 0 to 300 K."}, "notes": ["Each shift, and each change of the cell, is from the static crystal, whose atoms are at rest. A band edge's shift is positive upward in energy. The edges' wave vectors are the ground state's, and a real or warm crystal may order its valleys otherwise. Excitons, spin–orbit coupling and the phonons' anharmonicity are left out.", "The thermal expansion is by the quasi-harmonic approximation to first order, in the learned potential PET-OMAD, on a structure that the potential relaxed and DFT didn't. Its strains are put on the cell that is given, and DFT gives their effect on the gap.", "Such potentials' expansions are typically 10 to 20% off measurement, and sometimes far more.", "The phonons were calculated in one supercell, of 64 atoms and with one wave vector for its electrons, and interpolated to a mesh of 16×16×16, with a correction for longer polar waves.", "The interpolation has the atoms' dipoles but not their quadrupoles, which overstates the piezoelectric coupling to sound, and can steepen the gap's fall by a few hundredths of a meV/K.", "Fröhlich's binding, αħω, is what the field of the polar phonons alone would give a carrier at its band edge, and is only for comparison. Its mass is the square of the mean of √m over directions and over the edge's bands, a polar phonon's energy from the edge.", "A band edge's k is in the reciprocal vectors of the cell that is given.", "The gap at 300 K is the ground state's gap plus the shift, so it has that gap's error.", "The remaining notes are on the crystal's structure and ground state.", "The gap in r²SCAN is typically 20 to 30% too narrow, by our tests."], "structure": {"cell": {"a": 5.46}, "sites": [["Ga", "3c", 0, 0.5, 0.5], ["Al", "1a", 0, 0, 0], ["P", "4e", 0.25, 0.25, 0.25]], "relaxed_in": "r²SCAN", "starting_structure": "an ordered model of a disordered alloy, made by putting other elements into a structure from the Materials Project or the Crystallography Open Database and relaxing it with the learned potential PET-OMat"}, "values": {"slope_at_300_K_meV_per_K": -0.3, "zero_point_shift_meV": -68, "shift_at_300_K_meV": -126, "change_from_0_to_300_K_meV": -58, "band_gap_at_300_K_in_r²SCAN_eV": 1.76, "by_vibrations_at_a_fixed_lattice": {"slope_at_300_K_meV_per_K": -0.32, "zero_point_shift_meV": -75, "shift_at_300_K_meV": -135}, "by_thermal_expansion": {"slope_at_300_K_meV_per_K": 0.02, "zero_point_shift_meV": 7, "shift_at_300_K_meV": 9}, "valence_edge_at_a_fixed_lattice": {"at": "Γ", "slope_at_300_K_meV_per_K": 0.15, "zero_point_shift_meV": 37, "shift_at_300_K_meV": 64}, "conduction_edge_at_a_fixed_lattice": {"at": "a point near k = (0.12, 0, 0)", "slope_at_300_K_meV_per_K": -0.17, "zero_point_shift_meV": -38, "shift_at_300_K_meV": -71}, "frohlich_coupling": {"hole": 0.26, "electron": 0.22}, "frohlich_binding_meV": {"hole": 13, "electron": 11}, "frohlich_mass_m_e": {"hole": 0.53, "electron": 0.38}, "mean_electronic_permittivity": 8.8, "mean_static_permittivity": 10.9, "mean_polar_phonon_meV": 51, "mean_phonon_meV": 33, "rms_displacement_along_one_axis_pm": {"Al": {"0 K": 5.0, "300 K": 8.1}, "P": {"0 K": 4.6, "300 K": 7.7}, "Ga": {"0 K": 4.2, "300 K": 8.2}}, "volume_change_in_a_learned_potential_percent": {"0 K": 0.49, "300 K": 0.66}}, "ground_state": {"method": "r²SCAN", "program": "our DFT code", "energy_above_hull_meV_per_atom": 3, "band_gap_eV": 1.88, "magnetic_order": "none"}, "notes_on_the_results": {"notes": ["A second learned potential, PET-MAD, gives its own expansion, likewise of a structure that it relaxed, which moves the gap by +7 meV at 0 K and +11 meV at 300 K, with a slope of +0.024 meV/K.", "Halving that mesh moves the shifts at 0 and 300 K by 4 and 1 meV, and the slope by 0.02 meV/K.", "In VASP's runs for the vibrations, the gap between the wave vectors of the ground state's edges is 1.89 eV before any shift."]}, "run_times": {"this_property": ["Our DFT code, r²SCAN single point, 8 runs (8 atoms): from 5 s to 7 s (both of those: 256 k-points) on 4 vCPUs (AMD EPYC), summing to 48 s.", "Our DFT code, r²SCAN DFPT permittivity and Born charges with their ground state (8 atoms, 5×5×5 k-mesh, 5×5×5 k-mesh for the density and further k-points of its own for the field's response): 25 s on 4 vCPUs (AMD EPYC).", "The learned potential PET-OMAD, relaxation, and quasi-harmonic phonons in supercells (8-atom unit cell): 51 s on 4 vCPUs (AMD EPYC).", "Our DFT code, r²SCAN single point with band energies, 9 runs (8 atoms, 54 k-points): from 5 s to 7 s (both of those: bands at 19 k-points) on 4 vCPUs (AMD EPYC), summing to 55 s.", "The learned potential PET-MAD, relaxation, and quasi-harmonic phonons in supercells (8-atom unit cell): 1.8 min on 4 vCPUs (AMD EPYC)."]}}